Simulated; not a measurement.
{"material": "amorphous SiO₂/largely crystalline HfO₂ with an oxide layer of Y", "family": "dipole layers between amorphous silica and largely crystalline hafnia", "design": {"dopant": "Y", "codopant": null, "share": 50}, "added_cations_1e14_per_cm2": {"Y": 7.26}, "method": "Learned potentials made this structure. NEP89 quenched the two films, and PET-MAD relaxed them, and then, with every mass set to 25 u, melted the middle of the stack at 5000 K, held it at 3200 K for 4.5 ps, cooled it to 1400 K in 9 ps and then to 100 K, and relaxed it. r²SCAN at 500 eV (PAW, Γ point, dipole correction) then relaxed it for up to 12 steps, towards 0.12 eV/Å. Atoms tagged 0 stayed where the potentials put them, and those tagged 2 moved as one body. The undoped stacks' and crystalline oxides' values were calculated beforehand in the DFT code, with the same PAW files. A threshold shift is the vacuum step of a blank, which is the same stack with a layer of HfO₂, less this stack's.", "check_against_measurements": "This method missed its check: for six elements, differences between mean shifts were 0.32 V off, where 0.25 was allowed and predicting no change gives 0.44. That supports a large change's direction, and not its size. The other quantities are unchecked. Measured with Y alone, in other stacks: −0.14 V for 0.1 nm of its oxide, and −0.22 V for 0.7 nm (Zheng et al., IEEE Transactions on Electron Devices, 2022).", "limits": "There is no silicon channel, gate metal or fixed charge, and the layer was put at the interface by hand. The potentials have no explicit long-range electrostatics. PET-MAD's energies favour large dipoles more than r²SCAN's do, so it probably exaggerates differences between layers. The slab's free faces can set its gap. The melt's height is fixed by an assumed volume for each oxide, which the added thickness mostly repeats.", "note": "This is one small glass. Its step scatters from glass to glass by 0.6 to 1.2 V, depending on the layer, so only the mean of many is a prediction. A state's shares are as the DFT code divides it among the atoms, and another division would give other shares.", "zero_of_the_shifts": "The blank only adds HfO₂ to HfO₂, which should shift nothing, yet its vacuum step lies 0.26 ± 0.05 V from that of the stack with no layer, for an unknown cause. So the zero of these shifts is unsure by about that much, and those from the blank were mostly more negative than the measured ones.", "threshold_shift_of_all_cells_V": {"mean": -0.468, "standard_error": 0.07, "cells": 128, "mean_from_the_stack_with_no_layer": -0.203}, "r2SCAN": {"vacuum_step_hafnia_less_silica_eV": -1.191, "slab_gap_eV": 4.026, "highest_filled_state_shares": {"O": 0.94, "Si": 0.01, "Hf": 0.03, "Y": 0.01}, "lowest_empty_state_shares": {"O": 0.44, "Si": 0.0, "Hf": 0.55, "Y": 0.01}, "threshold_shift_V": -0.198, "largest_force_left_eV_per_angstrom": 0.102, "dopants": {"Y": {"effective_coordination_number": 5.58, "oxygen_bond_angstrom": 2.3, "share_of_its_oxygens_on_Si": 0.52, "share_of_its_oxygens_on_Hf": 0.69}}, "Si_O_Si_bridges": 38, "oxygens_on_one_Si": 19, "O_O_bonds": 0}, "structure_from_the_learned_potentials": {"cell_angstrom": [10.5, 10.5, 29.0], "elements": "O O O Si O O Si Si O O O O O O Si O O Si Si O O O Si O O Si Si Si Si O O O Si Si O O O O O O O O O Si O Si O O O O O O Si Si Si O Si O Si O Si O O Si O Si Si O O O O O O O Hf O O O Hf O O O Hf O O O O Hf Hf Hf O Hf Hf Hf O Hf Hf O Hf O Hf Hf O O O Hf Hf O O O O O Hf O O O Hf O O O Hf Hf O Hf O Hf Hf O O O O O O O O O Hf O O O O O O O O O Y O Y O Y O Y O Y O Y O O O O Y Y O", "tags": "00101011101100111000011000001111010101111000110011001100011111110000110021212221121112122211212111211121221221111212221222212111111222112222121211111111111111111111", "positions_angstrom": [[1.993, 1.491, 8.9], [4.124, 2.274, 7.503], [0.086, 9.007, 12.568], [9.264, 4.665, 5.978], [0.612, 1.245, 12.373], [5.684, 2.677, 5.471], [5.615, 10.267, 9.402], [0.835, 2.842, 12.565], [8.958, 9.736, 10.545], [8.797, 4.752, 7.533], [8.458, 0.596, 13.208], [0.823, 5.693, 9.612], [2.145, 7.383, 7.963], [10.11, 0.345, 8.655], [5.222, 4.184, 10.087], [8.758, 7.504, 11.674], [3.758, 3.666, 9.573], [0.971, 0.713, 7.892], [4.201, 2.12, 5.897], [4.209, 0.537, 5.535], [8.827, 8.846, 5.988], [3.473, 9.506, 13.771], [8.576, 0.098, 9.247], [0.707, 1.694, 6.609], [6.186, 9.282, 5.968], [2.077, 8.446, 6.73], [9.853, 7.606, 6.298], [4.667, 9.713, 6.356], [3.179, 0.604, 14.034], [1.617, 3.29, 13.878], [8.565, 3.354, 9.885], [6.395, 4.453, 9.014], [0.854, 7.152, 8.927], [9.133, 3.28, 14.396], [7.365, 2.613, 7.602], [3.495, 1.362, 12.577], [4.688, 10.034, 7.944], [6.073, 1.037, 12.676], [0.28, 5.832, 12.302], [0.582, 8.207, 10.134], [4.504, 7.91, 15.53], [10.065, 7.369, 7.924], [2.804, 2.816, 5.324], [7.881, 3.848, 8.52], [5.988, 8.943, 10.202], [4.841, 1.527, 11.702], [1.689, 9.894, 7.335], [1.978, 3.761, 7.601], [1.297, 3.651, 11.231], [5.585, 2.97, 11.21], [3.549, 8.567, 6.055], [7.71, 10.076, 7.991], [3.627, 7.906, 14.15], [1.221, 5.292, 11.144], [2.926, 2.761, 8.47], [8.186, 3.61, 5.305], [1.425, 3.113, 6.216], [5.207, 5.617, 10.913], [6.988, 0.322, 13.878], [6.815, 0.856, 15.413], [4.068, 5.862, 12.101], [7.55, 3.32, 13.861], [4.637, 0.726, 10.31], [9.895, 8.566, 11.175], [9.304, 6.249, 5.562], [7.235, 2.443, 5.98], [7.643, 9.903, 6.381], [7.726, 0.898, 5.689], [7.185, 0.846, 9.852], [2.681, 5.986, 11.327], [0.268, 4.088, 5.645], [0.856, 7.983, 5.746], [8.226, 4.887, 23.642], [9.781, 4.932, 19.973], [1.682, 3.134, 23.266], [8.376, 9.44, 17.151], [8.223, 1.387, 23.638], [0.21, 10.135, 21.881], [9.596, 8.384, 22.167], [2.501, 3.71, 16.893], [4.812, 1.46, 20.134], [0.208, 3.136, 21.879], [3.411, 8.015, 17.408], [4.729, 8.382, 20.108], [1.828, 1.74, 19.071], [2.933, 10.142, 21.683], [1.755, 4.611, 19.68], [1.682, 10.135, 23.268], [1.682, 6.633, 23.262], [6.933, 6.634, 23.27], [10.01, 1.279, 20.098], [0.414, 3.083, 19.63], [4.348, 8.387, 22.165], [1.022, 10.376, 19.661], [2.976, 8.387, 23.634], [0.638, 6.458, 19.57], [4.724, 10.222, 19.118], [7.383, 6.233, 16.686], [6.929, 3.134, 23.267], [4.55, 6.272, 17.783], [6.009, 3.074, 19.637], [5.541, 2.233, 16.503], [0.533, 1.386, 23.694], [5.458, 8.874, 17.756], [2.976, 4.884, 23.633], [9.596, 1.385, 22.167], [8.608, 4.871, 17.796], [5.785, 8.388, 23.695], [5.458, 3.134, 21.877], [2.82, 9.639, 18.753], [9.809, 3.167, 17.971], [6.814, 1.682, 18.32], [10.393, 0.05, 13.814], [2.935, 6.636, 21.679], [9.731, 3.259, 12.839], [5.461, 6.636, 21.88], [4.344, 1.384, 22.167], [0.535, 4.888, 23.692], [4.258, 4.693, 13.128], [8.184, 10.135, 21.684], [6.931, 10.135, 23.267], [9.594, 4.885, 22.167], [8.226, 8.385, 23.64], [3.333, 4.77, 18.415], [0.535, 8.382, 23.693], [10.264, 8.602, 17.021], [6.903, 4.906, 15.11], [9.294, 4.782, 15.048], [9.928, 6.628, 17.876], [1.727, 8.525, 16.541], [4.682, 4.837, 20.076], [8.183, 6.635, 21.684], [0.211, 6.634, 21.873], [5.784, 4.885, 23.692], [4.303, 0.874, 17.459], [9.867, 8.729, 15.05], [4.347, 4.885, 22.163], [5.782, 1.384, 23.693], [2.929, 3.13, 21.68], [2.975, 1.386, 23.642], [7.219, 4.746, 19.179], [8.18, 3.138, 21.683], [0.208, 8.466, 19.806], [5.462, 10.136, 21.874], [9.638, 1.926, 15.185], [4.861, 3.384, 18.079], [8.674, 1.238, 17.21], [2.222, 6.658, 18.383], [2.267, 1.437, 16.893], [1.679, 0.536, 14.734], [6.622, 7.866, 12.026], [4.5, 7.34, 12.778], [5.885, 6.642, 19.466], [2.516, 6.761, 14.331], [7.895, 2.386, 11.681], [7.513, 3.512, 16.584], [2.994, 4.576, 14.833], [0.263, 0.017, 17.738], [5.154, 4.028, 15.514], [7.306, 6.524, 13.897], [3.975, 1.517, 15.112], [9.618, 6.802, 13.72], [6.75, 8.358, 16.049], [6.696, 9.233, 13.847]]}, "structure_after_r2SCAN": {"cell_angstrom": [10.5, 10.5, 29.0], "elements": "O O O Si O O Si Si O O O O O O Si O O Si Si O O O Si O O Si Si Si Si O O O Si Si O O O O O O O O O Si O Si O O O O O O Si Si Si O Si O Si O Si O O Si O Si Si O O O O O O O Hf O O O Hf O O O Hf O O O O Hf Hf Hf O Hf Hf Hf O Hf Hf O Hf O Hf Hf O O O Hf Hf O O O O O Hf O O O Hf O O O Hf Hf O Hf O Hf Hf O O O O O O O O O Hf O O O O O O O O O Y O Y O Y O Y O Y O Y O O O O Y Y O", "tags": "00101011101100111000011000001111010101111000110011001100011111110000110021212221121112122211212111211121221221111212221222212111111222112222121211111111111111111111", "positions_angstrom": [[1.993, 1.491, 8.9], [4.124, 2.274, 7.503], [0.069, 8.997, 12.514], [9.264, 4.665, 5.978], [0.452, 1.254, 12.205], [5.684, 2.677, 5.471], [5.642, 10.284, 9.347], [0.767, 2.831, 12.428], [8.927, 9.622, 10.478], [8.797, 4.752, 7.533], [8.389, 0.574, 13.021], [0.699, 5.696, 9.59], [2.145, 7.383, 7.963], [10.11, 0.345, 8.655], [5.226, 4.23, 10.012], [8.839, 7.385, 11.562], [3.756, 3.695, 9.542], [0.971, 0.713, 7.892], [4.201, 2.12, 5.897], [4.209, 0.537, 5.535], [8.827, 8.846, 5.988], [3.415, 9.561, 13.436], [8.591, 0.074, 9.242], [0.707, 1.694, 6.609], [6.186, 9.282, 5.968], [2.077, 8.446, 6.73], [9.853, 7.606, 6.298], [4.667, 9.713, 6.356], [3.11, 0.64, 13.764], [1.591, 3.196, 13.731], [8.587, 3.396, 9.871], [6.401, 4.483, 8.944], [0.854, 7.152, 8.927], [9.072, 3.274, 14.296], [7.365, 2.613, 7.602], [3.409, 1.441, 12.334], [4.688, 10.034, 7.944], [5.994, 1.072, 12.568], [0.413, 5.798, 12.352], [0.651, 8.231, 10.112], [4.5, 8.178, 15.312], [10.065, 7.369, 7.924], [2.804, 2.816, 5.324], [7.881, 3.848, 8.52], [6.006, 8.956, 10.121], [4.814, 1.6, 11.568], [1.689, 9.894, 7.335], [1.978, 3.761, 7.601], [1.278, 3.653, 11.116], [5.604, 3.026, 11.122], [3.549, 8.567, 6.055], [7.71, 10.076, 7.991], [3.641, 8.009, 13.936], [1.215, 5.292, 11.081], [2.926, 2.761, 8.47], [8.186, 3.61, 5.305], [1.425, 3.113, 6.216], [5.209, 5.697, 10.771], [6.926, 0.258, 13.665], [6.769, 0.728, 15.217], [4.018, 5.939, 11.91], [7.501, 3.318, 13.722], [4.676, 0.796, 10.179], [9.922, 8.52, 11.121], [9.304, 6.249, 5.562], [7.235, 2.443, 5.98], [7.643, 9.903, 6.381], [7.726, 0.898, 5.689], [7.247, 0.862, 9.854], [2.655, 6.068, 11.093], [0.268, 4.088, 5.645], [0.856, 7.983, 5.746], [7.858, 4.909, 23.189], [9.566, 4.958, 19.569], [1.314, 3.156, 22.813], [8.33, 9.465, 17.073], [7.856, 1.41, 23.185], [-0.158, 10.158, 21.428], [9.228, 8.407, 21.715], [2.35, 3.662, 16.58], [4.527, 1.491, 19.733], [-0.16, 3.159, 21.426], [3.284, 8.073, 17.119], [4.327, 8.342, 19.668], [1.709, 1.779, 18.791], [2.565, 10.164, 21.23], [1.569, 4.653, 19.284], [1.314, 10.157, 22.816], [1.314, 6.656, 22.809], [6.565, 6.657, 22.817], [9.787, 1.293, 19.646], [0.278, 3.1, 19.272], [3.98, 8.409, 21.712], [0.959, 10.425, 19.327], [2.608, 8.409, 23.182], [0.52, 6.463, 19.221], [4.73, 10.225, 18.789], [7.248, 6.252, 16.477], [6.561, 3.156, 22.814], [4.369, 6.247, 17.289], [5.82, 3.098, 19.297], [5.498, 2.207, 16.191], [0.166, 1.408, 23.242], [5.575, 8.735, 17.618], [2.609, 4.906, 23.18], [9.228, 1.407, 21.714], [8.506, 4.884, 17.531], [5.417, 8.411, 23.242], [5.09, 3.156, 21.424], [2.737, 9.791, 18.342], [9.707, 3.198, 17.628], [6.675, 1.633, 18.132], [10.301, 0.064, 13.703], [2.567, 6.659, 21.226], [9.695, 3.329, 12.751], [5.093, 6.659, 21.427], [3.976, 1.406, 21.714], [0.167, 4.91, 23.239], [4.133, 4.699, 12.855], [7.816, 10.158, 21.231], [6.564, 10.157, 22.814], [9.226, 4.908, 21.714], [7.859, 8.407, 23.187], [3.177, 4.782, 18.024], [0.168, 8.405, 23.24], [10.182, 8.632, 16.866], [6.788, 4.905, 14.912], [9.21, 4.758, 15.004], [9.85, 6.602, 17.532], [1.619, 8.553, 16.238], [4.447, 4.87, 19.661], [7.815, 6.657, 21.231], [-0.157, 6.657, 21.42], [5.416, 4.907, 23.239], [4.344, 0.743, 17.102], [9.628, 8.734, 14.905], [3.979, 4.907, 21.71], [5.414, 1.407, 23.24], [2.562, 3.153, 21.227], [2.607, 1.409, 23.19], [7.006, 4.761, 18.841], [7.812, 3.161, 21.23], [0.122, 8.52, 19.258], [5.095, 10.158, 21.421], [9.558, 1.884, 15.016], [4.7, 3.338, 17.711], [8.619, 1.215, 17.109], [2.112, 6.699, 18.067], [2.251, 1.365, 16.634], [1.636, 0.524, 14.504], [6.66, 7.758, 11.821], [4.507, 7.378, 12.602], [5.718, 6.696, 18.967], [2.589, 6.824, 14.196], [7.877, 2.395, 11.609], [7.356, 3.468, 16.366], [2.91, 4.598, 14.591], [0.242, 0.088, 17.38], [5.057, 4.006, 15.2], [7.278, 6.468, 13.683], [3.934, 1.519, 14.841], [9.58, 6.773, 13.636], [6.783, 8.417, 15.817], [6.661, 9.176, 13.571]]}, "run_times": ["melt and quench of 2 cells with the learned potential PET-MAD, 64 runs (164 atoms): 2,638 to 8,267 s each on 4 vCPUs (AMD EPYC, Intel Xeon).", "r²SCAN relaxation, 128 runs (164 atoms): 107 to 719 s each on 16 vCPUs (AMD EPYC, Intel Xeon).", "HSE06 single point, 4 runs (164 atoms): 399 to 619 s each on 16 vCPUs (AMD EPYC, Intel Xeon)."]}